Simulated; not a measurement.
{"formula": "SrLaMgIn", "space_group": "P4mm", "property": "orbital make-up of the electronic states", "method": {"name": "r²SCAN, with Löwdin's projections of the states", "program": "our DFT code", "known_error": "In our tests on 61 crystals, our DFT code and VASP agreed within 0.05 eV on a centre and 1 point on a share nine times in ten, but another choice of orbitals often changes a share by 10 to 60% of itself, and typically moves a centre by 0.1 eV, or by 0.3 for an early metal's d and 0.7 for a metal's p."}, "notes": ["Our DFT code projects the states on free atoms' orbitals, made orthogonal by Löwdin's method, and our own script averages over energy, so counts and shares are approximate.", "A shell's centre is the mean energy of the middle 80% of its filled states, over all its element's atoms, and its marks are the means around their 10% and 90% points. Its count includes its share of the bonds, so a formally empty shell has one too.", "Energies are from the Fermi level, and states are counted down to −12 eV, or −17 for La 5d, In 5s and In 5p. A shell may have gaps between its marks, so its centre is a mean and needn't be a level. Weight in a distant band can pull a mark far out, and the centre too.", "Densities of states are of both spins, and are converged to about 5%, except beside narrow peaks and in dips. Those at the Fermi level are averaged over about 0.1 eV, so beside a steep edge they take in its tail.", "The rest of the states lies in shells that aren't named, such as most elements' outer s, or in no orbital, as between the atoms. Most metals' empty p shells aren't projected on, so their neighbours' counts and shares take in part of that weight.", "The empty d shell of Sr is projected on for the shares, and not for the counts.", "The d shells of Sr and La are wide enough to take in part of the neighbours' states, so their weight in the filled states and at the Fermi level can be too high.", "The f shell of La is empty in the free atom, so its count is mixed in from other states, and its weight in the filled states and at the Fermi level depends much on the projection.", "These states are calculated without spin–orbit coupling, which would split In 5p."], "structure": {"cell": {"a": 4.044, "c": 8.119}, "sites": [["Sr", "1a", 0, 0, 0], ["La", "1a", 0, 0, 0.484], ["Mg", "1b", 0.5, 0.5, 0.7272], ["In", "1b", 0.5, 0.5, 0.2577]], "relaxed_in": "r²SCAN", "starting_structure": "a calculated one from the Alexandria database"}, "values": {"filled_shells": {"La 5d": {"electrons_per_atom": 2.5, "centre_eV": -1.33, "lower_mark_eV": -4.0, "upper_mark_eV": -0.2}, "La 4f": {"electrons_per_atom": 0.1, "centre_eV": -0.73, "lower_mark_eV": -2.4, "upper_mark_eV": -0.1}, "In 5s": {"electrons_per_atom": 1.4, "centre_eV": -5.22, "lower_mark_eV": -6.1, "upper_mark_eV": -3.0}, "In 5p": {"electrons_per_atom": 2.5, "centre_eV": -1.28, "lower_mark_eV": -3.0, "upper_mark_eV": -0.3}}, "states_at_the_fermi_level_per_eV_per_atom": 0.66, "mean_states_per_eV_per_atom_in_ranges_from_the_fermi_level": {"−1.5 to 0 eV": 0.75, "−0.3 to 0 eV": 0.86, "0 to 0.3 eV": 0.64, "0 to 1.5 eV": 0.91}, "shares_at_the_fermi_level_percent": {"La 5d": 39, "Sr 4d": 21, "In 5p": 18, "La 4f": 3, "In 5s": 2, "the rest": 17}, "states_at_the_fermi_level_per_eV_per_atom_of_its_element": {"Sr 4d": 0.55, "La 5d": 1.01, "La 4f": 0.092, "In 5s": 0.042, "In 5p": 0.48}}, "ground_state": {"method": "r²SCAN", "program": "our DFT code", "energy_above_hull_meV_per_atom": 75, "magnetic_order": "none"}, "notes_on_the_results": {"notes": ["Within 1.5 eV of the Fermi level the density of states, per eV and atom and averaged over about 0.1 eV, is highest (1.52) at the upper end of that range. Within 1.5 eV of the Fermi level it is lowest (0.45) at +0.70 eV."]}, "run_times": {"this_property": ["Our DFT code, r²SCAN single point with density of states, 2 runs (4 atoms, 405 k-points, 2,048-point k-mesh for the density of states): 57 to 59 s each on 4 vCPUs (Intel Xeon).", "Of these, the runs added for the analysis of the shells (methods run: r²SCAN) used 3.8 vCPU-minutes.", "Of these, the runs added for the analysis of the Fermi level (methods run: r²SCAN) used 3.9 vCPU-minutes.", "A calculation may also rest on runs that weren't added for it."]}}